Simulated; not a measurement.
{"material": "amorphous Nb₀.₇B₀.₃O₂.₂ on Si", "family": "amorphous insulators on silicon, germanium and other cubic channels", "design": {"channel": "Si", "host": "Nb", "guest": "B", "share": 0.3, "nitrogen": 0}, "what": "one periodic stack of amorphous Nb₀.₇B₀.₃O₂.₂ and Si(001), with two interfaces", "formula": "Nb25B11O95Si88", "method": "A stack is periodic, with two abrupt interfaces on Si(001), and has no native oxide, interlayer, hydrogen or fixed charge. The insulator has just enough extra anions to take the electrons of the faces' cut bonds. The insulator was melted and quenched between the faces by the learned potential PET-MAD, with every mass set to 25 u, under restraints that keep the channel whole, its back bonds free of anions, the anions apart and the film unpolarised. Then r²SCAN relaxed it for up to about eight steps at one k-point, with the channel's inner planes held, and lined up the two sides by the potentials at their atoms. The insulator's edges are medians over 6 cells of the glass alone, which PET-MAD quenched and r²SCAN relaxed. They are from PBE0 with 1/ε∞ of exact exchange, in one snapshot of PET-MAD's zero-point and 300 K vibrations. The channel's edges are HSE06's at r²SCAN's lattice, with the valence edge raised as spin–orbit coupling raises r²SCAN's. The code is our DFT code, but for the channel's lattice and spin–orbit shift and the glass's ε∞, which are VASP's.", "check_against_measurements": {"summary": "This method failed its check, against internal photoemission from one group on 12 channels and photoemission from seven groups on silicon. Between channels, a change in the insulator's conduction edge over the channel's valence edge was 0.68 eV off (root mean square), where 0.5 was allowed and predicting no change gives 0.70. A change of insulator was 0.69 eV off for electrons, against 0.64, and 0.87 for holes, against 0.92. Without silica, both were about twice as far off as predicting no change. Against internal photoemission, the conduction edges of insulators other than silica lay 0.5 eV too low on silicon, on average, and 0.5 eV too high on germanium. Barriers for holes were 0.7 eV too high on average, and Al₂O₃'s and HfO₂'s on silicon 0.9 to 2.3 eV too high. Nine of the alloy channels weren't compared, SiGe among them. The channel's gap, which the barrier for electrons subtracts, is unchecked, as are the density, the permittivity and the bonds.", "properties": {}}, "caveats": ["The potential feels no long-range field, and it sets where the ions near the interface end up, and so the interface's dipole. Melting eight pairs again in r²SCAN moved their mean barriers by up to 0.7 eV, and the standard errors leave that out.", "A stack has a gap if r²SCAN gives it over 0.3 eV at its one k-point. The others are averaged in, and the mean is unsound if they are the majority.", "By our own rule, a cell is partly crystallised if its cations' strongest Bragg peak is over half a perfect crystal's. Glassy ones have 0.15 to 0.4 of it, and some lie between.", "The hybrid's gaps of these glasses can miss those of real films by about 2 eV either way. Silica's is 9.9 eV against a measured 8.9 (Afanas'ev and Stesmans, 2000)."], "this_stack": {"electron_barrier_ev": 0.315, "hole_barrier_ev": 4.017, "r2scan_gap_at_one_k_point_ev": 0.713}, "mean_of_all_stacks": {"electron_barrier_ev": null, "hole_barrier_ev": null, "percent_with_a_gap": 40.0}, "partly_crystallised": false, "strongest_bragg_peak_of_the_cations": 0.192, "mean_atom_of_the_channel_faces": {"bonds_to_insulator_anions": 2.0, "bonds_to_insulator_cations": 0.0, "bonds_along_the_face": 0.0, "share_with_under_four_bonds": 0.0}, "largest_force_left_ev_angstrom": 0.09, "quench_ps": 14.1, "structure_from_learned_potential": {"lattice_angstrom": [[10.88, 0.0, 0.0], [0.0, 10.88, 0.0], [0.0, 0.0, 36.658]], "sites_fractional": [["Si", 0.0134, 0.0237, 0.3749], ["Si", 0.2781, 0.2791, 0.3692], ["Si", 0.9652, 0.4774, 0.3705], ["Si", 0.2744, 0.7707, 0.3747], ["Si", 0.4895, 0.967, 0.3711], ["Si", 0.7727, 0.2593, 0.3684], ["Si", 0.4863, 0.4861, 0.3679], ["Si", 0.7453, 0.7565, 0.3683], ["Si", 0.1223, 0.3781, 0.3354], ["Si", 0.3803, 0.1219, 0.3366], ["Si", 0.1212, 0.8728, 0.3391], ["Si", 0.3732, 0.6304, 0.3343], ["Si", 0.6282, 0.372, 0.3336], ["Si", 0.8827, 0.1228, 0.3317], ["Si", 0.6161, 0.8658, 0.3295], ["Si", 0.873, 0.6269, 0.3332], ["Si", 0.0035, 0.2526, 0.2962], ["Si", 0.2477, 0.9988, 0.2995], ["Si", 0.0027, 0.7515, 0.2981], ["Si", 0.2474, 0.5024, 0.2977], ["Si", 0.5007, 0.2465, 0.2973], ["Si", 0.7493, 0.9981, 0.2968], ["Si", 0.4936, 0.7444, 0.2943], ["Si", 0.7492, 0.5006, 0.2965], ["Si", 0.125, 0.125, 0.2597], ["Si", 0.375, 0.375, 0.2597], ["Si", 0.125, 0.625, 0.2597], ["Si", 0.375, 0.875, 0.2597], ["Si", 0.625, 0.125, 0.2597], ["Si", 0.875, 0.375, 0.2597], ["Si", 0.625, 0.625, 0.2597], ["Si", 0.875, 0.875, 0.2597], ["Si", 0.0, 0.0, 0.2226], ["Si", 0.25, 0.25, 0.2226], ["Si", 0.0, 0.5, 0.2226], ["Si", 0.25, 0.75, 0.2226], ["Si", 0.5, 0.0, 0.2226], ["Si", 0.75, 0.25, 0.2226], ["Si", 0.5, 0.5, 0.2226], ["Si", 0.75, 0.75, 0.2226], ["Si", 0.125, 0.375, 0.1855], ["Si", 0.375, 0.125, 0.1855], ["Si", 0.125, 0.875, 0.1855], ["Si", 0.375, 0.625, 0.1855], ["Si", 0.625, 0.375, 0.1855], ["Si", 0.875, 0.125, 0.1855], ["Si", 0.625, 0.875, 0.1855], ["Si", 0.875, 0.625, 0.1855], ["Si", 0.0, 0.25, 0.1484], ["Si", 0.25, 0.0, 0.1484], ["Si", 0.0, 0.75, 0.1484], ["Si", 0.25, 0.5, 0.1484], ["Si", 0.5, 0.25, 0.1484], ["Si", 0.75, 0.0, 0.1484], ["Si", 0.5, 0.75, 0.1484], ["Si", 0.75, 0.5, 0.1484], ["Si", 0.125, 0.125, 0.1113], ["Si", 0.375, 0.375, 0.1113], ["Si", 0.125, 0.625, 0.1113], ["Si", 0.375, 0.875, 0.1113], ["Si", 0.625, 0.125, 0.1113], ["Si", 0.875, 0.375, 0.1113], ["Si", 0.625, 0.625, 0.1113], ["Si", 0.875, 0.875, 0.1113], ["Si", 0.0009, 0.9975, 0.0715], ["Si", 0.2476, 0.2467, 0.0746], ["Si", 0.9942, 0.502, 0.075], ["Si", 0.2448, 0.755, 0.0764], ["Si", 0.4977, 0.0054, 0.0747], ["Si", 0.7487, 0.2482, 0.0726], ["Si", 0.5025, 0.501, 0.0757], ["Si", 0.7537, 0.7481, 0.0727], ["Si", 0.1135, 0.3686, 0.0404], ["Si", 0.3737, 0.1285, 0.0359], ["Si", 0.1273, 0.8664, 0.0343], ["Si", 0.3722, 0.6289, 0.0431], ["Si", 0.6179, 0.3773, 0.0365], ["Si", 0.8747, 0.1231, 0.0338], ["Si", 0.6218, 0.8771, 0.0396], ["Si", 0.8785, 0.6216, 0.0337], ["Si", 0.9771, 0.2746, 0.9979], ["Si", 0.2794, 0.9739, 0.0012], ["Si", 0.0456, 0.7005, 0.9973], ["Si", 0.2457, 0.498, 0.0107], ["Si", 0.4535, 0.2936, 0.001], ["Si", 0.7305, 0.0057, 0.0005], ["Si", 0.4771, 0.7669, 0.0058], ["Si", 0.7636, 0.4768, 0.9986], ["B", 0.2012, 0.4374, 0.8369], ["O", 0.1386, 0.0982, 0.3872], ["Nb", 0.5652, 0.577, 0.9329], ["O", 0.5325, 0.6832, 0.9734], ["B", 0.0618, 0.0251, 0.7526], ["O", 0.2556, 0.2953, 0.914], ["O", 0.0023, 0.8225, 0.7774], ["O", 0.5269, 0.5246, 0.4088], ["O", 0.5385, 0.5787, 0.8193], ["O", 0.1581, 0.5245, 0.8143], ["O", 0.0964, 0.2302, 0.7038], ["Nb", 0.2998, 0.906, 0.8304], ["O", 0.6395, 0.6545, 0.6554], ["Nb", 0.9378, 0.6109, 0.4558], ["O", 0.7323, 0.6113, 0.8559], ["O", 0.985, 0.5378, 0.4103], ["O", 0.1439, 0.0491, 0.5635], ["O", 0.0158, 0.9933, 0.976], ["Nb", 0.6272, 0.5963, 0.4457], ["O", 0.6786, 0.116, 0.8489], ["O", 0.79, 0.9117, 0.971], ["Nb", 0.4724, 0.7873, 0.561], ["O", 0.1877, 0.0459, 0.8329], ["O", 0.771, 0.5159, 0.4555], ["Nb", 0.5536, 0.7081, 0.8505], ["O", 0.2037, 0.9084, 0.4602], ["B", 0.0449, 0.2897, 0.7332], ["O", 0.0364, 0.987, 0.7185], ["O", 0.3499, 0.2153, 0.8017], ["O", 0.3364, 0.8797, 0.5619], ["O", 0.4071, 0.5053, 0.9346], ["O", 0.037, 0.449, 0.9065], ["O", 0.1521, 0.3196, 0.8404], ["O", 0.8775, 0.7807, 0.8979], ["O", 0.5089, 0.2643, 0.9593], ["O", 0.5799, 0.0947, 0.6586], ["O", 0.5713, 0.3285, 0.8156], ["O", 0.4945, 0.9652, 0.7271], ["O", 0.3795, 0.3858, 0.3731], ["B", 0.1802, 0.1548, 0.4188], ["O", 0.7887, 0.4516, 0.7962], ["O", 0.7586, 0.9687, 0.4683], ["O", 0.3554, 0.8923, 0.7829], ["O", 0.3039, 0.4626, 0.8587], ["Nb", 0.9218, 0.8983, 0.9364], ["O", 0.3225, 0.6626, 0.4818], ["O", 0.582, 0.713, 0.9032], ["O", 0.6905, 0.2172, 0.9274], ["O", 0.8428, 0.7004, 0.4966], ["Nb", 0.6726, 0.4461, 0.8376], ["O", 0.1103, 0.7815, 0.5145], ["O", 0.8692, 0.8986, 0.5381], ["O", 0.7344, 0.1841, 0.4058], ["Nb", 0.2094, 0.963, 0.6013], ["O", 0.561, 0.47, 0.8866], ["O", 0.7243, 0.5498, 0.7243], ["O", 0.8685, 0.3746, 0.9894], ["O", 0.3695, 0.9817, 0.6247], ["Nb", 0.0773, 0.298, 0.9089], ["O", 0.1747, 0.7846, 0.8268], ["O", 0.4669, 0.2417, 0.8758], ["O", 0.1517, 0.5936, 0.9885], ["O", 0.5665, 0.0934, 0.7802], ["Nb", 0.52, 0.164, 0.8314], ["B", 0.1112, 0.0039, 0.9517], ["B", 0.5312, 0.0295, 0.7531], ["B", 0.5626, 0.7426, 0.6428], ["O", 0.2266, 0.711, 0.4129], ["O", 0.335, 0.1206, 0.6898], ["O", 0.8699, 0.3657, 0.3799], ["Nb", 0.0874, 0.6758, 0.7945], ["O", 0.5254, 0.8263, 0.6682], ["O", 0.9568, 0.205, 0.8818], ["Nb", 0.4573, 0.0051, 0.6694], ["O", 0.9923, 0.751, 0.9593], ["O", 0.0814, 0.5741, 0.4781], ["O", 0.9345, 0.0344, 0.4132], ["O", 0.6249, 0.7528, 0.4704], ["O", 0.9813, 0.5865, 0.7567], ["O", 0.6345, 0.1038, 0.9809], ["O", 0.3804, 0.8736, 0.385], ["O", 0.3844, 0.8723, 0.9897], ["Nb", 0.7425, 0.8345, 0.5023], ["Nb", 0.1691, 0.0749, 0.6933], ["O", 0.8003, 0.8852, 0.3854], ["O", 0.4699, 0.6995, 0.7303], ["Nb", 0.7867, 0.1685, 0.8862], ["B", 0.4208, 0.6118, 0.4989], ["Nb", 0.8552, 0.4816, 0.7509], ["O", 0.4399, 0.643, 0.5354], ["O", 0.2492, 0.2558, 0.4126], ["Nb", 0.632, 0.6945, 0.7079], ["O", 0.0562, 0.0104, 0.4978], ["O", 0.1346, 0.0369, 0.6442], ["B", 0.9542, 0.921, 0.7954], ["O", 0.9528, 0.6614, 0.8289], ["O", 0.002, 0.7611, 0.4433], ["O", 0.0977, 0.2924, 0.7668], ["O", 0.0378, 0.2467, 0.958], ["O", 0.7631, 0.3428, 0.8662], ["O", 0.9809, 0.0361, 0.7816], ["O", 0.0769, 0.9703, 0.9171], ["Nb", 0.0407, 0.9061, 0.5398], ["O", 0.5068, 0.5433, 0.482], ["O", 0.229, 0.0293, 0.9623], ["O", 0.8257, 0.0167, 0.9068], ["Nb", 0.7579, 0.0143, 0.4187], ["Nb", 0.3342, 0.8044, 0.7379], ["O", 0.6129, 0.855, 0.5384], ["Nb", 0.3915, 0.3832, 0.8955], ["Nb", 0.8337, 0.7591, 0.8503], ["O", 0.5203, 0.7417, 0.6075], ["Nb", 0.1762, 0.7354, 0.4632], ["O", 0.7031, 0.5116, 0.9587], ["O", 0.7033, 0.6817, 0.4041], ["O", 0.271, 0.8931, 0.6998], ["O", 0.3977, 0.7855, 0.8555], ["O", 0.3427, 0.3935, 0.9938], ["O", 0.9311, 0.3455, 0.7281], ["B", 0.6134, 0.192, 0.9553], ["O", 0.4317, 0.0223, 0.8434], ["O", 0.6653, 0.8208, 0.8334], ["O", 0.1798, 0.0715, 0.7573], ["O", 0.1005, 0.8379, 0.589], ["B", 0.1386, 0.0118, 0.4702], ["O", 0.7221, 0.8124, 0.7224], ["O", 0.8902, 0.9078, 0.8268], ["O", 0.5849, 0.9922, 0.4051], ["Nb", 0.1892, 0.1896, 0.8024], ["O", 0.2153, 0.7001, 0.7545], ["O", 0.1597, 0.1201, 0.4532]]}, "structure_after_r2scan": {"lattice_angstrom": [[10.88, 0.0, 0.0], [0.0, 10.88, 0.0], [0.0, 0.0, 36.658]], "sites_fractional": [["Si", 0.0103, 0.0293, 0.3733], ["Si", 0.2896, 0.2868, 0.3702], ["Si", 0.9694, 0.476, 0.3682], ["Si", 0.275, 0.7758, 0.3731], ["Si", 0.4913, 0.9678, 0.3699], ["Si", 0.7724, 0.2634, 0.3663], ["Si", 0.4903, 0.493, 0.3657], ["Si", 0.7581, 0.7595, 0.3703], ["Si", 0.1292, 0.3769, 0.3357], ["Si", 0.3838, 0.1262, 0.337], ["Si", 0.1208, 0.877, 0.3389], ["Si", 0.3709, 0.632, 0.3335], ["Si", 0.628, 0.3749, 0.3322], ["Si", 0.8801, 0.1241, 0.3304], ["Si", 0.6182, 0.8593, 0.3308], ["Si", 0.8768, 0.6286, 0.3329], ["Si", 0.0055, 0.2538, 0.2961], ["Si", 0.2497, 0.0022, 0.2995], ["Si", 0.0048, 0.7537, 0.2975], ["Si", 0.2479, 0.5023, 0.297], ["Si", 0.5016, 0.2476, 0.2966], ["Si", 0.7477, 0.9953, 0.2967], ["Si", 0.4941, 0.7445, 0.2941], ["Si", 0.751, 0.503, 0.2961], ["Si", 0.125, 0.125, 0.2597], ["Si", 0.375, 0.375, 0.2597], ["Si", 0.125, 0.625, 0.2597], ["Si", 0.375, 0.875, 0.2597], ["Si", 0.625, 0.125, 0.2597], ["Si", 0.875, 0.375, 0.2597], ["Si", 0.625, 0.625, 0.2597], ["Si", 0.875, 0.875, 0.2597], ["Si", 0.0, 0.0, 0.2226], ["Si", 0.25, 0.25, 0.2226], ["Si", 0.0, 0.5, 0.2226], ["Si", 0.25, 0.75, 0.2226], ["Si", 0.5, 0.0, 0.2226], ["Si", 0.75, 0.25, 0.2226], ["Si", 0.5, 0.5, 0.2226], ["Si", 0.75, 0.75, 0.2226], ["Si", 0.125, 0.375, 0.1855], ["Si", 0.375, 0.125, 0.1855], ["Si", 0.125, 0.875, 0.1855], ["Si", 0.375, 0.625, 0.1855], ["Si", 0.625, 0.375, 0.1855], ["Si", 0.875, 0.125, 0.1855], ["Si", 0.625, 0.875, 0.1855], ["Si", 0.875, 0.625, 0.1855], ["Si", 0.0, 0.25, 0.1484], ["Si", 0.25, 0.0, 0.1484], ["Si", 0.0, 0.75, 0.1484], ["Si", 0.25, 0.5, 0.1484], ["Si", 0.5, 0.25, 0.1484], ["Si", 0.75, 0.0, 0.1484], ["Si", 0.5, 0.75, 0.1484], ["Si", 0.75, 0.5, 0.1484], ["Si", 0.125, 0.125, 0.1113], ["Si", 0.375, 0.375, 0.1113], ["Si", 0.125, 0.625, 0.1113], ["Si", 0.375, 0.875, 0.1113], ["Si", 0.625, 0.125, 0.1113], ["Si", 0.875, 0.375, 0.1113], ["Si", 0.625, 0.625, 0.1113], ["Si", 0.875, 0.875, 0.1113], ["Si", 0.0017, 0.9964, 0.0718], ["Si", 0.2488, 0.2463, 0.0748], ["Si", 0.9944, 0.5026, 0.0754], ["Si", 0.2466, 0.7534, 0.0762], ["Si", 0.4991, 0.0045, 0.0744], ["Si", 0.7487, 0.2478, 0.0726], ["Si", 0.5032, 0.5007, 0.0756], ["Si", 0.7539, 0.7486, 0.0727], ["Si", 0.1163, 0.3712, 0.0415], ["Si", 0.3749, 0.1297, 0.0357], ["Si", 0.129, 0.8665, 0.0344], ["Si", 0.3746, 0.6283, 0.0425], ["Si", 0.6186, 0.3776, 0.036], ["Si", 0.8762, 0.1222, 0.034], ["Si", 0.6232, 0.8763, 0.0385], ["Si", 0.88, 0.6229, 0.0337], ["Si", 0.9796, 0.277, 0.0006], ["Si", 0.2806, 0.9747, 0.0015], ["Si", 0.0476, 0.7005, 0.9977], ["Si", 0.2471, 0.4986, 0.0104], ["Si", 0.4541, 0.2953, 0.0004], ["Si", 0.7336, 0.0057, 0.9999], ["Si", 0.4765, 0.7673, 0.0051], ["Si", 0.7677, 0.4761, 0.9994], ["B", 0.2167, 0.4426, 0.8322], ["O", 0.1343, 0.1074, 0.3851], ["Nb", 0.5756, 0.5803, 0.9327], ["O", 0.53, 0.6864, 0.9711], ["B", 0.0842, 0.0252, 0.7478], ["O", 0.2645, 0.3005, 0.9101], ["O", 0.023, 0.8282, 0.7725], ["O", 0.5518, 0.5548, 0.4018], ["O", 0.5547, 0.5884, 0.818], ["O", 0.1747, 0.5295, 0.8091], ["O", 0.1108, 0.2343, 0.6995], ["Nb", 0.3211, 0.9094, 0.8276], ["O", 0.6712, 0.6689, 0.6513], ["Nb", 0.9289, 0.6238, 0.4496], ["O", 0.7525, 0.6181, 0.8534], ["O", 0.9878, 0.5379, 0.4082], ["O", 0.1597, 0.0586, 0.5602], ["O", 0.0147, 0.9977, 0.9747], ["Nb", 0.6297, 0.6077, 0.4454], ["O", 0.6933, 0.1256, 0.8476], ["O", 0.7916, 0.9124, 0.9695], ["Nb", 0.4788, 0.7826, 0.5591], ["O", 0.2076, 0.0492, 0.8279], ["O", 0.7682, 0.5233, 0.459], ["Nb", 0.5716, 0.7134, 0.8504], ["O", 0.1867, 0.922, 0.4591], ["B", 0.059, 0.2909, 0.7294], ["O", 0.0599, 0.9859, 0.7135], ["O", 0.37, 0.2196, 0.7962], ["O", 0.3407, 0.8733, 0.5609], ["O", 0.4172, 0.5038, 0.9323], ["O", 0.0467, 0.4531, 0.9103], ["O", 0.1724, 0.3241, 0.8337], ["O", 0.8998, 0.7914, 0.8932], ["O", 0.5123, 0.265, 0.9588], ["O", 0.5975, 0.1003, 0.655], ["O", 0.5929, 0.3355, 0.812], ["O", 0.5128, 0.9723, 0.7237], ["O", 0.3897, 0.3932, 0.3791], ["B", 0.1727, 0.1621, 0.4171], ["O", 0.8056, 0.4621, 0.7936], ["O", 0.7562, 0.9802, 0.467], ["O", 0.38, 0.892, 0.7803], ["O", 0.3138, 0.4726, 0.8555], ["Nb", 0.9275, 0.8975, 0.9366], ["O", 0.3151, 0.6833, 0.4821], ["O", 0.6037, 0.7145, 0.9027], ["O", 0.695, 0.222, 0.9268], ["O", 0.845, 0.7226, 0.4921], ["Nb", 0.6896, 0.454, 0.8364], ["O", 0.0981, 0.7956, 0.5133], ["O", 0.8628, 0.9075, 0.5388], ["O", 0.7308, 0.1915, 0.4042], ["Nb", 0.2236, 0.969, 0.5966], ["O", 0.5705, 0.4791, 0.8838], ["O", 0.7442, 0.5578, 0.7207], ["O", 0.87, 0.3723, 0.9886], ["O", 0.3871, 0.9897, 0.6208], ["Nb", 0.0863, 0.3024, 0.9132], ["O", 0.1975, 0.7875, 0.8213], ["O", 0.4768, 0.2515, 0.871], ["O", 0.153, 0.5942, 0.988], ["O", 0.5882, 0.1001, 0.7764], ["Nb", 0.5384, 0.1731, 0.8281], ["B", 0.1134, 0.0073, 0.9512], ["B", 0.5511, 0.0367, 0.7502], ["B", 0.5837, 0.7479, 0.639], ["O", 0.2266, 0.7183, 0.4119], ["O", 0.3543, 0.1279, 0.686], ["O", 0.8725, 0.3665, 0.3784], ["Nb", 0.1061, 0.6806, 0.7896], ["O", 0.547, 0.8333, 0.6642], ["O", 0.9658, 0.2155, 0.8846], ["Nb", 0.4741, 0.0105, 0.665], ["O", 0.9943, 0.7519, 0.9592], ["O", 0.0719, 0.5943, 0.4747], ["O", 0.9337, 0.0432, 0.4122], ["O", 0.6204, 0.7614, 0.4706], ["O", 0.998, 0.5893, 0.7522], ["O", 0.6396, 0.1043, 0.9797], ["O", 0.3806, 0.8774, 0.3845], ["O", 0.3833, 0.8721, 0.989], ["Nb", 0.7428, 0.8494, 0.5009], ["Nb", 0.1887, 0.0815, 0.6892], ["O", 0.8049, 0.8981, 0.3818], ["O", 0.4924, 0.706, 0.7257], ["Nb", 0.7964, 0.1728, 0.8872], ["B", 0.4151, 0.6232, 0.4951], ["Nb", 0.8707, 0.4849, 0.748], ["O", 0.4462, 0.6423, 0.5318], ["O", 0.2532, 0.2553, 0.4127], ["Nb", 0.6556, 0.703, 0.7038], ["O", 0.0451, 0.0255, 0.4984], ["O", 0.1555, 0.0465, 0.6406], ["B", 0.9719, 0.9263, 0.79], ["O", 0.9716, 0.6712, 0.8239], ["O", 0.9985, 0.7734, 0.4373], ["O", 0.1163, 0.2927, 0.7622], ["O", 0.0495, 0.2491, 0.9615], ["O", 0.7754, 0.3512, 0.8652], ["O", 0.9999, 0.0406, 0.7758], ["O", 0.0812, 0.9735, 0.9165], ["Nb", 0.035, 0.9179, 0.5394], ["O", 0.4923, 0.5529, 0.475], ["O", 0.2301, 0.0313, 0.9626], ["O", 0.8307, 0.0207, 0.9058], ["Nb", 0.7579, 0.0235, 0.4166], ["Nb", 0.3578, 0.8109, 0.7341], ["O", 0.6103, 0.8632, 0.5379], ["Nb", 0.3997, 0.3911, 0.8924], ["Nb", 0.8514, 0.767, 0.8466], ["O", 0.5289, 0.7351, 0.6055], ["Nb", 0.1669, 0.7474, 0.4605], ["O", 0.71, 0.5154, 0.959], ["O", 0.7494, 0.6936, 0.4106], ["O", 0.2959, 0.8997, 0.6959], ["O", 0.4165, 0.7947, 0.855], ["O", 0.3421, 0.394, 0.9921], ["O", 0.9444, 0.3461, 0.7257], ["B", 0.6174, 0.1944, 0.9549], ["O", 0.4506, 0.0294, 0.8389], ["O", 0.6812, 0.8281, 0.8328], ["O", 0.2019, 0.0713, 0.7525], ["O", 0.1035, 0.8524, 0.588], ["B", 0.1216, 0.0257, 0.4691], ["O", 0.7431, 0.8204, 0.72], ["O", 0.9044, 0.9128, 0.8206], ["O", 0.5862, 0.9936, 0.4041], ["Nb", 0.2097, 0.1933, 0.798], ["O", 0.2362, 0.7085, 0.7499], ["O", 0.137, 0.1327, 0.4511]]}, "definitions": "The barrier for holes is the channel's valence edge less the insulator's, and that for electrons is the insulator's conduction edge less the channel's. By our own rule, the glass's valence edge passes over one filled level for every 20 anions, which in oxides usually puts it 0.2 to 0.7 eV under the highest, and with nitrogen can put it further. Its conduction edge passes over up to as many empty levels that are spread over fewer than ten atoms.", "notes_on_the_results": {"why_null": "Most of this design's stacks have no gap, so charge can cross their interfaces and pin the line-up. The mean barriers are left null, as are those of each stack with no gap."}, "run_times": ["r²SCAN and HSE06 on the channel's crystal in our DFT code (8 atoms): 26 s on 16 vCPUs (Intel Xeon).", "melt, quench and vibrations of the glass with PET-MAD, 6 runs (109 atoms): 901 to 1,886 s each on 4 vCPUs (AMD EPYC, Intel Xeon).", "r²SCAN relaxation of the glass in our DFT code, 6 runs (109 atoms): 312 to 1,096 s each on 16 vCPUs (AMD EPYC, Intel Xeon).", "levels of the glass in our DFT code, once with HSE06 and twice with dielectric-dependent PBE0, 6 runs (109 atoms): 533 to 771 s each on 16 vCPUs (AMD EPYC, Intel Xeon).", "melt and quench of the insulator on the channel with PET-MAD, 10 runs (219 atoms): 747 to 1,270 s each on 16 vCPUs (AMD EPYC, Intel Xeon).", "r²SCAN relaxation of the stack in our DFT code, 10 runs (219 atoms): 192 to 514 s each on 16 vCPUs (Intel Xeon)."]}